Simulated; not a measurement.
{"formula": "KNaSnF6", "space_group": "P312", "property": "relaxed structure and formation energy", "method": {"name": "r²SCAN", "program": "dft", "known_error": "On oxides and halides in our tests, it missed measured formation enthalpies by 0.07 eV per atom and volumes by 1% on average. Its competing phases and elements may have used any of our builds. Put on one zero, their energies agreed within 0.13 meV per atom in nine of ten, but about one magnetic run in fifty ended in another state."}, "notes": ["A learned potential took the relaxation's first steps, and DFT finished it. No distortion of lower symmetry was looked for, except any that an order of spins or orbitals brings, so the crystal may be unstable against one.", "The values with spin–orbit coupling rest on a further run, with no atom moved. All the others leave it out.", "The hull is built from a list of measured and predicted phases of these elements, in the same method. Most of those were relaxed by a learned potential and then loosely by DFT, which in a few left the potential's cell as it was.", "The formation energy is relative to bcc K, bcc Na, grey Sn and F₂ molecules.", "The gap of a halide in r²SCAN is typically 25 to 35% too narrow, by our tests."], "values": {"formation_energy_eV_per_atom": -2.951, "energy_above_hull_meV_per_atom": 17, "cohesive_energy_eV_per_atom": 4.11, "band_gap_eV": 6.52, "gap_is_direct": false, "least_direct_gap_eV": 6.59, "density_g_per_cm3": 3.15, "volume_Å3_per_atom": 17.25, "magnetic_order": "none", "formation_energy_with_spin_orbit_eV_per_atom": -2.948, "band_gap_with_spin_orbit_eV": 6.52, "least_direct_gap_with_spin_orbit_eV": 6.58, "dimensions_of_bonding": 3, "is_polar": false, "nearest_neighbours_Å": {"Sn–F": 1.98, "Na–F": 2.29, "K–F": 2.67}, "neighbours": {"K": "6 F at 2.67 Å [KF₆ octahedron, angles 87 to 99°]", "Na": "6 F at 2.29 Å [NaF₆ octahedron, angles 71 to 99°]", "Sn": "6 F at 1.98 Å [SnF₆ octahedron, angles 85 to 92°]", "F": "1 Sn at 1.98 Å, 1 Na at 2.29 Å and 1 K at 2.67 Å"}, "shortest_distances_of_other_pairs_Å": {"Na–Sn": 3.32}, "lowest_mixture_of_other_formulas": [{"formula": "K2SnF6", "space_group": "P-3m1", "share_of_atoms": 0.5, "formation_energy_eV_per_atom": -2.989, "structure_is_from": "the Materials Project"}, {"formula": "Na2SnF6", "space_group": "P4_2/mnm", "share_of_atoms": 0.5, "formation_energy_eV_per_atom": -2.939, "structure_is_from": "the Materials Project"}], "energy_above_that_mixture_meV_per_atom": 13}, "measured": ["Measured on KNaSnF6 (Pna21): volume 15.98 Å³/atom (diffraction)."], "structure": {"cell": {"a": 5.753, "c": 5.416}, "sites": [["K", "1a", 0, 0, 0], ["Na", "1d", "1/3", "2/3", 0.5], ["Sn", "1f", "2/3", "1/3", 0.5], ["F", "6l", 0.39, 0.041, 0.7041]], "relaxed_in": "r²SCAN", "before_relaxation": {"source": "a calculated one from the Alexandria database", "space_group": "P312", "cell": {"a": 5.877, "c": 5.425}, "sites": [["K", "1a", 0, 0, 0], ["Na", "1d", "1/3", "2/3", 0.5], ["Sn", "1f", "2/3", "1/3", 0.5], ["F", "6l", 0.3914, 0.0417, 0.7064]]}}, "notes_on_the_results": {"notes": ["Through its 6 F, Na shares edges with 3 Sn. Through its 6 F, Sn shares edges with 3 Na. That count leaves out K.", "The crystal lies 17 meV per atom above another structure of this formula, a measured one (COD 1534502) in space group Pna2_1. That structure has a formation energy of −2.968 eV per atom and 15.9 Å³ per atom, and is listed with 36 atoms in its primitive cell. On its own mesh of k-points, that structure's gap is 6.4 eV in r²SCAN.", "No moments survive from a start with parallel spins.", "The band gap is indirect, from M to Γ. The least direct gap lies at Γ."]}, "run_times": {"relaxation_and_ground_state": ["The learned potential PET-MAD, first guess at the structure, which DFT may not use (9 atoms): 10 s on 4 vCPUs (AMD EPYC).", "r²SCAN single point, 3 runs (9 atoms): from 7 s (4×4×4 k-mesh) to 22 s (4×4×4 k-mesh, spin-polarised) on 4 vCPUs (Intel Xeon), summing to 44 s.", "r²SCAN relaxation (9 atoms, 4×4×4 k-mesh, 6 steps): 12 s on 4 vCPUs (Intel Xeon).", "r²SCAN single point with band energies, 2 runs (9 atoms, 80 k-points): 10 s (bands at 21 k-points) and 15 s (bands at 67 k-points) on 4 vCPUs (Intel Xeon).", "r²SCAN+SOC single point with band energies (9 atoms, 4×4×4 k-mesh, bands at 10 k-points): 20 s on 4 vCPUs (Intel Xeon).", "Together these used 7.4 vCPU-minutes."]}}